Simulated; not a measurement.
{"formula": "Ag2Mg2AsO6", "space_group": "C2/m", "property": "band gap", "method": {"name": "HSE06, without phonons or spin–orbit coupling", "program": "dft", "known_error": "In our tests HSE06 and r²SCAN disagreed on which magnets are half-metals, as on Co₂MnSi and Co₂FeSi, and we have no test of one spin's gap against measurement."}, "notes": ["HSE06 exaggerates a metal's splitting of the spins, and can make a half-metal of one that really has no such gap, or no moments.", "The calculation keeps the crystal's symmetry, so it could miss a gap that needs orbitals or charges to order, or atoms to pair.", "The remaining notes are on the crystal's structure and ground state.", "Without a U, r²SCAN can turn an insulating oxide or halide with moments into a metal.", "r²SCAN can give a metal moments that are too large, or that the real one lacks, and can choose the wrong order."], "caution": "The crystal's structure or ground state is in some doubt; see the notes after the results.", "structure": {"cell": {"a": 5.161, "b": 8.991, "c": 5.766, "beta": 93.48}, "sites": [["Ag", "4g", 0, 0.1577, 0], ["Mg", "4h", 0, 0.3367, 0.5], ["As", "2c", 0, 0, 0.5], ["O", "4i", 0.2788, 0, 0.3274], ["O", "8j", 0.1612, 0.1525, 0.6767]], "relaxed_in": "r²SCAN", "starting_structure": "a calculated one from the Alexandria database"}, "values": {"band_gap_eV": 0.0, "gap_of_one_spin_eV": 3.44, "sizes_of_the_largest_moments_within_atomic_spheres_μB": {"Ag": 0.23}}, "ground_state": {"method": "r²SCAN", "program": "dft", "energy_above_hull_meV_per_atom": 88, "band_gap_eV": 0.0, "magnetic_order": "ferromagnetic", "kind_of_order_is_decided_in_this_method": false}, "notes_on_the_results": {"notes": ["It is a half-metal in HSE06: the majority spin has a gap of 3.44 eV, with the Fermi level about 0.4 eV above the gap's lower edge.", "In r²SCAN it isn't a half-metal.", "The remaining notes are on the crystal's structure and ground state.", "The magnetic order is undecided, since a rougher run with opposed spins, which are slight within the atomic spheres, ended near or below parallel spins and wasn't followed up.", "The ground state's Fermi level lies about 0.5 eV below a gap of about 1.9 eV, with 1 hole between them for every 11 atoms."]}, "run_times": {"this_property": ["HSE06 single point with band energies (11 atoms, 108 k-points, bands at 15 k-points, spin-polarised): 43 s on 16 vCPUs (AMD EPYC).", "PBEsol+U single point (11 atoms, 3×3×3 k-mesh, spin-polarised): 6 s on 4 vCPUs (AMD EPYC).", "HSE06 single point (11 atoms, 108 k-points, spin-polarised): 34 s on 16 vCPUs (AMD EPYC).", "Together these used 21 vCPU-minutes."]}}